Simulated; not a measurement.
{"material": "amorphous Al₆₉Sc₃₁ oxide", "family": "amorphous high-κ oxides", "design": {"base": "Al", "second": "Sc", "second_percent": 31, "third": null, "third_percent": 0, "fourth": null, "fourth_percent": 0, "nitrogen": 0}, "nominal_atomic_percent": {"Al": 27.6, "O": 60.0, "Sc": 12.4}, "method": "One cell of this glass, which learned potentials quenched from the melt and DFT then relaxed. One cell's values scatter about the glass's. Springs kept the hot anions from pairing. So fast a quench leaves more disorder than a real glass has, and the composition may really crystallise or unmix. VASP then calculated the cells in r²SCAN+rVV10 at one k-point, without spin. A cell counts as relaxed if no force is over 0.15 eV/Å. A learned potential proposes how the ions follow a strain or a field, and directions in which it slides are pinned. That can leave one cell's modulus a fifth too high. The moduli are Voigt's averages, an upper bound. Neighbours are counted within 1.32 times the cation's usual distance to its three nearest anions, and their means are over the cations. The mean bond length averages each kind of bond's median. The formation energy is from the elements' crystals and molecules, whose runs had their own cutoff and k-meshes, with no correction. The electrons' responses are plain r²SCAN's. The spectrum is of independent electrons on a finer mesh, with the empty bands raised by HSE06's shift. Tauc's line is fitted where α is 30,000 to 200,000 per cm, and no gap is given where it ends well below the cells' lowest transitions. The index is at 633 nm, from ε∞ in a finite field, with that spectrum's dispersion.", "check_against_measurements": {"summary": "Against measurements on dense films and bulk glasses of oxides and oxynitrides, this method's mean error, and its root-mean-square error in a change, were: density 1% low and 5% (45 cases); Young's modulus 18% low and 21% (29 cases); index 1% high and 3% (34 cases); dielectric constant κ 3% low and 37% (76 cases); Tauc gap 13% low and 23% (31 cases, and 1 with no value). Over amorphous materials of all sorts, they were 1% high and 2% for 50 bond lengths, and 1% high and 13% for 53 coordination numbers. No formation energy or thermal conductivity was compared.", "properties": {"density": {"bar": "met", "least_change_taken_as_resolved": "12%"}, "Young's modulus": {"bar": "missed, with an error in a change of 21% (23% among films), against a bar of 11% and 64% for predicting no change", "least_change_taken_as_resolved": "26%"}, "refractive index": {"bar": "missed, with an error in a change of 4.1% among films, against a bar of 3.5% and 19% for predicting no change", "least_change_taken_as_resolved": "7%"}, "dielectric constant κ": {"bar": "missed, with an error in a change of 37% (45% among films), against a bar of 15% and 90% for predicting no change", "least_change_taken_as_resolved": "57%"}, "Tauc gap": {"bar": "missed, with an error in a change of 23%, against a bar of 9% and 39% for predicting no change", "least_change_taken_as_resolved": "26%"}, "mean bond length": {"bar": "missed, with an error in a change of 2.7% among films, against a bar of 2% and 22% for predicting no change", "least_change_taken_as_resolved": "4%"}, "mean coordination number": {"bar": "missed, with an error in a change of 13% (15% among films), against a bar of 10% and 69% for predicting no change", "least_change_taken_as_resolved": "17%"}}}, "atoms_in_the_cell": {"Al": 27, "O": 60, "Sc": 13}, "density_g_per_cm3": 3.358, "youngs_modulus_gpa": 151.927, "mean_coordination": 4.95, "mean_bond_length_angstrom": 1.919, "formation_energy_ev_per_atom": -3.418, "static_dielectric_constant": 10.835, "refractive_index": 1.812, "tauc_gap_ev": 5.948, "bulk_modulus_gpa": 120.716, "shear_modulus_gpa": 58.876, "electronic_dielectric_constant": 3.216, "hse06_gap_between_levels_at_gamma_ev": 5.597, "failures": [], "structure_from_the_learned_potential": {"cubic_cell_side_angstrom": 10.382, "positions_angstrom": {"Al": [[5.806, 5.683, 3.88], [5.025, 5.413, 7.286], [4.512, 1.876, 9.754], [8.237, 8.001, 3.328], [0.317, 5.697, 9.621], [5.147, 0.318, 2.197], [1.962, 3.289, 10.263], [6.089, 2.723, 3.576], [8.701, 6.458, 5.485], [5.387, 10.179, 7.543], [7.306, 3.257, 6.092], [7.611, 1.276, 8.624], [0.436, 9.224, 4.903], [5.677, 7.711, 5.337], [6.499, 4.156, 9.261], [9.904, 1.689, 6.469], [2.075, 0.202, 6.907], [1.574, 5.275, 2.203], [1.487, 3.742, 5.143], [0.459, 7.89, 7.586], [0.552, 0.495, 2.15], [2.368, 5.35, 7.783], [8.02, 0.914, 3.319], [5.982, 6.7, 10.162], [3.132, 1.933, 3.519], [5.799, 9.565, 10.361], [3.849, 9.828, 5.075]], "O": [[3.682, 6.653, 7.678], [9.304, 0.848, 9.249], [0.516, 2.388, 0.235], [7.183, 0.287, 10.261], [4.69, 0.64, 0.552], [8.275, 2.095, 7.043], [4.441, 2.833, 2.749], [6.593, 7.28, 3.809], [1.952, 6.887, 2.958], [8.077, 4.763, 5.509], [9.264, 8.1, 4.848], [1.379, 4.417, 9.023], [7.685, 9.696, 3.862], [8.885, 6.098, 3.486], [10.338, 2.975, 5.381], [9.274, 1.072, 2.162], [9.028, 3.905, 1.807], [5.402, 9.001, 1.699], [4.353, 5.87, 2.905], [7.269, 7.478, 6.328], [5.476, 1.474, 8.304], [0.554, 9.41, 3.163], [0.998, 1.465, 7.431], [7.954, 2.382, 4.305], [5.173, 5.946, 5.556], [2.034, 10.124, 5.226], [6.661, 5.32, 0.615], [0.452, 6.009, 0.997], [8.963, 5.76, 9.622], [4.337, 6.777, 0.241], [7.19, 10.15, 7.648], [3.827, 0.468, 6.715], [1.783, 1.572, 2.57], [0.99, 4.438, 3.594], [5.033, 3.515, 10.094], [3.714, 4.187, 7.583], [6.21, 5.934, 8.585], [5.554, 9.404, 5.868], [4.13, 0.411, 3.635], [2.485, 8.377, 0.763], [4.768, 9.198, 8.906], [8.877, 8.012, 1.643], [1.361, 6.803, 8.684], [6.996, 8.102, 9.958], [6.519, 1.343, 2.531], [6.493, 4.341, 3.081], [0.373, 9.897, 0.624], [2.789, 1.937, 9.501], [9.626, 6.563, 7.012], [1.202, 7.907, 5.917], [5.748, 2.635, 5.303], [6.188, 3.897, 7.401], [7.658, 2.896, 9.535], [3.968, 8.109, 4.538], [2.635, 4.319, 1.161], [9.488, 8.497, 8.632], [1.836, 5.194, 6.083], [9.763, 0.044, 5.778], [1.725, 9.366, 8.159], [2.889, 2.683, 5.113]], "Sc": [[4.748, 4.422, 1.522], [7.925, 9.478, 5.912], [8.769, 9.425, 10.281], [9.209, 4.021, 3.843], [8.961, 2.346, 0.562], [3.137, 7.991, 9.24], [2.488, 6.759, 4.952], [0.898, 0.755, 9.411], [8.584, 5.753, 1.349], [4.394, 2.57, 6.716], [0.719, 8.08, 1.66], [8.105, 7.053, 8.262], [3.863, 7.67, 2.058]]}}, "structure_relaxed_by_dft": {"cubic_cell_side_angstrom": 10.397, "positions_angstrom": {"Al": [[5.813, 5.694, 3.887], [5.037, 5.422, 7.296], [4.527, 1.877, 9.77], [8.24, 8.018, 3.334], [0.321, 5.701, 9.631], [5.157, 0.316, 2.205], [1.978, 3.293, 10.272], [6.101, 2.727, 3.587], [8.707, 6.463, 5.486], [5.4, 10.194, 7.556], [7.317, 3.266, 6.112], [7.619, 1.281, 8.638], [0.434, 9.245, 4.912], [5.68, 7.723, 5.349], [6.512, 4.165, 9.277], [9.916, 1.692, 6.476], [2.082, 0.2, 6.924], [1.576, 5.28, 2.2], [1.488, 3.751, 5.151], [0.453, 7.899, 7.594], [0.555, 0.486, 2.153], [2.379, 5.361, 7.794], [8.031, 0.918, 3.313], [5.992, 6.713, 10.174], [3.14, 1.934, 3.53], [5.808, 9.58, 10.379], [3.852, 9.843, 5.087]], "O": [[3.694, 6.662, 7.696], [9.316, 0.851, 9.272], [0.525, 2.398, 0.231], [7.192, 0.289, 10.269], [4.705, 0.646, 0.558], [8.289, 2.101, 7.057], [4.448, 2.843, 2.768], [6.599, 7.292, 3.824], [1.957, 6.893, 2.953], [8.087, 4.767, 5.519], [9.267, 8.118, 4.856], [1.397, 4.428, 9.039], [7.691, 9.718, 3.864], [8.897, 6.109, 3.499], [10.355, 2.978, 5.388], [9.291, 1.068, 2.156], [9.036, 3.917, 1.814], [5.409, 9.016, 1.701], [4.369, 5.884, 2.896], [7.273, 7.49, 6.338], [5.498, 1.474, 8.321], [0.558, 9.416, 3.168], [0.99, 1.458, 7.442], [7.967, 2.384, 4.306], [5.19, 5.952, 5.566], [2.04, 10.138, 5.238], [6.671, 5.334, 0.616], [0.451, 6.01, 0.997], [8.98, 5.772, 9.638], [4.347, 6.795, 0.234], [7.206, 10.163, 7.657], [3.835, 0.468, 6.732], [1.791, 1.561, 2.577], [0.997, 4.448, 3.6], [5.048, 3.519, 10.11], [3.724, 4.194, 7.595], [6.219, 5.943, 8.6], [5.554, 9.419, 5.881], [4.147, 0.416, 3.649], [2.483, 8.38, 0.761], [4.778, 9.215, 8.924], [8.89, 8.021, 1.65], [1.36, 6.811, 8.688], [7.005, 8.116, 9.982], [6.527, 1.35, 2.531], [6.504, 4.348, 3.091], [0.376, 9.907, 0.625], [2.804, 1.94, 9.505], [9.632, 6.577, 7.018], [1.19, 7.924, 5.926], [5.764, 2.632, 5.317], [6.199, 3.906, 7.418], [7.672, 2.903, 9.551], [3.964, 8.117, 4.559], [2.644, 4.327, 1.16], [9.5, 8.511, 8.638], [1.839, 5.205, 6.093], [9.772, 0.046, 5.784], [1.731, 9.377, 8.174], [2.893, 2.691, 5.124]], "Sc": [[4.762, 4.426, 1.525], [7.938, 9.492, 5.921], [8.775, 9.443, 10.294], [9.215, 4.025, 3.848], [8.982, 2.361, 0.563], [3.137, 8.006, 9.256], [2.469, 6.772, 4.95], [0.894, 0.759, 9.423], [8.596, 5.768, 1.35], [4.398, 2.575, 6.728], [0.715, 8.084, 1.661], [8.118, 7.059, 8.269], [3.868, 7.682, 2.05]]}}, "run_times": ["melt and quench on the learned potential PET-MAD-S 1.6 (with VASP's single points, to correct its pressure), 6 runs (100 atoms): 2,741 to 4,890 s each on 4 vCPUs (Intel Xeon).", "r²SCAN+rVV10 relaxation in VASP, 6 runs (100 atoms): 215 to 529 s each on 16 vCPUs (AMD EPYC, Intel Xeon).", "r²SCAN response to a field in VASP, 4 runs (100 atoms): 725 to 1,740 s each on 16 vCPUs (AMD EPYC, Intel Xeon).", "r²SCAN+rVV10 force constants in VASP, 4 runs (100 atoms): 385 to 684 s each on 16 vCPUs (AMD EPYC, Intel Xeon).", "r²SCAN+rVV10 elastic constants in VASP, 6 runs (100 atoms): 694 to 1,247 s each on 16 vCPUs (AMD EPYC, Intel Xeon).", "HSE06 levels in VASP, 4 runs (100 atoms): 116 to 238 s each on 16 vCPUs (AMD EPYC, Intel Xeon).", "r²SCAN optical spectrum in VASP, 4 runs (100 atoms): 505 to 738 s each on 16 vCPUs (AMD EPYC)."]}